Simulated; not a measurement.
{"formula": "CaAgIn3", "space_group": "I4mm", "property": "electric field gradients and quadrupole couplings", "method": {"name": "r²SCAN", "program": "dft", "known_error": "In our tests on 74 crystals, 83 quadrupole couplings of various elements lay typically 10% from the measured ones, and within 25% four times in five, though small ones can be far off."}, "notes": ["The gradients are for atoms at rest. Vzz is the tensor's principal value of largest size. A coupling is the size of eQVzz/h, for the isotope's tabulated quadrupole moment Q (Stone, IAEA, INDC(NDS)-0833, 2021). A site's number counts its element's sites in the structure's order.", "Spin–orbit coupling is left out, which can move the gradients at and beside In. In our tests it moved some heavy elements' by next to nothing, and Bi's in Bi₂Se₃ by over half."], "caution": "Some of these results are doubtful; see the notes after them.", "values": {"sites": {"Ca": {"Vzz_1e21_V_per_m2": 1.46, "asymmetry": 0.0, "isotope": "43Ca", "quadrupole_coupling_size_MHz": 1.44, "highest_NQR_line_MHz": 0.308}, "Ag": {"Vzz_1e21_V_per_m2": -6.53, "asymmetry": 0.0}, "In1": {"Vzz_1e21_V_per_m2": -10.8, "asymmetry": 0.0, "Vzz_axis": "along c (towards a neighbouring Ag)", "isotope": "115In", "quadrupole_coupling_size_MHz": 202, "highest_NQR_line_MHz": 33.7}, "In2": {"Vzz_1e21_V_per_m2": -6.22, "asymmetry": 0.05, "Vzz_axis": "along c", "isotope": "115In", "quadrupole_coupling_size_MHz": 116, "highest_NQR_line_MHz": 19.4}}}, "structure": {"cell": {"a": 4.432, "c": 12.93}, "sites": [["Ca", "2a", 0, 0, 0], ["Ag", "2a", 0, 0, 0.4078], ["In", "2a", 0, 0, 0.6152], ["In", "4b", 0, 0.5, 0.2703]], "relaxed_in": "r²SCAN", "starting_structure": "a calculated one from the Alexandria database"}, "ground_state": {"method": "r²SCAN", "program": "dft", "energy_above_hull_meV_per_atom": 34, "magnetic_order": "none"}, "notes_on_the_results": {"notes": ["By Löwdin's projections, In1's p orbital along the axis of Vzz holds 0.91 electrons, and the two across it 0.74 each on average; In2's p orbital along the axis of Vzz holds 0.87 electrons, and the two across it 0.67 each on average. These counts move charge from anions to cations, so they compare only between sites with like neighbours, and to about 0.03 electron. In our tests an imbalance of under 0.2 electron followed the gradient poorly.", "At Ca and Ag, a coarser mesh of k-points may change the gradient by up to a quarter, or by 0.04 × 10²¹ V/m² where it is small."]}, "run_times": {"this_property": ["r²SCAN single point with electric field gradients, 2 runs (5 atoms): 21 s (1,600 k-points) and 33 s (3,200 k-points) on 4 vCPUs (AMD EPYC).", "r²SCAN single point (5 atoms, 800 k-points): 17 s on 4 vCPUs (AMD EPYC).", "Together these used 4.7 vCPU-minutes."]}}